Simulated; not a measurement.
{"formula": "MgNi3Si2", "space_group": "P6/mmm", "property": "optical response and colour of a metal", "method": {"name": "r²SCAN", "program": "dft", "known_error": "In our tests on 21 metals, its reflectance near 633 nm missed the measured one by 4 percentage points in the median, but by 19 to 28 in copper, TiN and AuAl₂, and in an earlier test by 38 in VN."}, "notes": ["The spectrum is that of independent particles, without local fields or spin–orbit coupling. The free electrons' damping isn't calculated, but taken as 0.1 eV. The transitions between bands are smeared by 0.1 eV, and their lifetimes, which would smooth peaks and dips, are left out.", "A reflectance is a flat surface's at normal incidence, and the colour is that of its mirror reflection in daylight. They and ε are means over polarisations. The film is free-standing and has that mean ε, and the sunlight is AM1.5G. The sphere is far smaller than the wavelength, and a value for a range is a mean over photon energy. The dip is the lowest clear local minimum from 390 to 750 nm, and its place is only rough.", "These are the figures of the magnetic order that is given, and can change much with that order. The plasma energy and colour can be far off if the moments are false.", "The lowest plasmon is taken as the first energy at which ε₁ rises through zero with an ε₂ under 2, or under 5 if that zero is sharp. The strongest peak of energy loss can lie far higher. Over 8 eV ε₁ often grazes zero, so the plasmon can be many eV wide, and another zero could have counted. Its energy hasn't been tested against measurement."], "caution": "The crystal's structure or ground state is in some doubt; see the notes after the results.", "values": {"unscreened_plasma_energy_of_free_electrons_eV": 5.46, "least_unscreened_plasma_energy_over_polarisations_eV": 3.75, "polarisation_of_plasmon_and_onset": "along c", "lowest_plasmon_eV": 19.11, "interband_onset_eV": null, "reflectance_percent": {"450 nm": 46, "550 nm": 58, "633 nm": 60, "650 nm": 59}, "permittivity_at_633_nm": {"ε1": -5.4, "ε2": 22}, "dip_in_reflectance": {"wavelength_nm": 750, "reflectance_percent": 57}, "interband_ε2": {"0.5 eV": 35, "0.75 eV": 18, "1 eV": 21, "1.25 eV": 25, "1.5 eV": 20, "2 eV": 21, "3 eV": 8.1, "5 eV": 9.7}, "plasmonic_quality_−ε1/ε2_at_633_nm": 0.25, "colour_CIELAB": {"L*": 81, "a*": -1, "b*": 11, "C*": 11}, "sunlight_absorbed_by_an_opaque_piece_percent": 41, "daylight_through_a_10_nm_film_percent": 28, "width_of_hyperbolic_range_eV": 0.0, "absorption_of_a_small_sphere_in_water_um2_per_um3": {"400 to 700 nm": 19, "700 to 1350 nm": 5.0}, "mean_interband_ε2_from_800_to_2500_nm": 22}, "structure": {"cell": {"a": 4.96, "c": 3.598}, "sites": [["Mg", "1a", 0, 0, 0], ["Ni", "3g", 0.5, 0, 0.5], ["Si", "2c", "1/3", "2/3", 0]], "relaxed_in": "r²SCAN", "starting_structure": "a calculated one from the Alexandria database"}, "ground_state": {"method": "r²SCAN", "program": "dft", "energy_above_hull_meV_per_atom": 34, "magnetic_order": "ferromagnetic", "kind_of_order_is_decided_in_this_method": false}, "notes_on_the_results": {"notes": ["The free electrons' plasma energy is 5.46 eV (3.8 across c and 7.8 along c). The plasmon is given for light polarised along c, where the crystal conducts best. That polarisation's ε₁ first rises through zero at 3.86 eV, but with an ε₂ of 5.2 that is too damped to count as a plasmon. The lowest zero that is sharp, or has little loss, is the plasmon at 19.11 eV.", "Up to 8 eV, the mean ε₂ of the transitions between bands has local peaks of 26 at 1.2 eV and 9.7 at 5.0 eV. For light polarised along c, the ε₂ of the transitions between bands is already over 1 at 0.3 eV, the lowest energy that is looked at, so no onset is given. A clear window, in which it stays under 1 just above the plasmon, is looked for only where the plasmon lies under 5 eV.", "At 633 nm, by axis, ε is −1.4 + 21i across c and −14 + 24i along c. Depending on the polarisation, it reflects 56% across c and 69% along c, a contrast of 13 points.", "Between 0.5 and 5 eV, a small sphere of it in water absorbs with its most prominent peak at 3.63 eV, where its cross-section for each volume is 46 μm² per μm³ and ε is −2.5 + 5.1i for the polarisation that absorbs most. The sphere's plasmon needs ε₁ near −3.5 and a small ε₂.", "From 2.62 eV to 3.86 eV, ε₁ is negative for one polarisation and positive for another, and that is the widest of several such stretches. But to count as hyperbolic it has to be larger in size than ε₂ in both, and no such range is 0.05 eV wide. Within that stretch it comes nearest at 3.70 eV, where ε is 2.5 + 7.4i across c and −1.8 + 5.0i along c.", "The remaining notes are on the crystal's structure and ground state.", "Another structure of this formula, one from Alexandria in space group P6_3/mmc, lies 10 meV per atom below the crystal.", "The magnetic order is undecided, since the lowest states are too close to rank with confidence. DFT often gives a metal weak moments that the real one lacks, so this one's may not be real."]}, "run_times": {"this_property": ["r²SCAN single point with independent-particle optics (6 atoms, 1,400 k-points, 78 bands, k·p interpolation between the k-points, spin-polarised): 83 s on 4 vCPUs (AMD EPYC)."]}}